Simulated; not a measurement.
{"formula": "LaTi2Al20", "space_group": "Fd-3m", "property": "sound speeds, the Debye temperature, and rough estimates of the thermal conductivity", "method": {"name": "Christoffel's equation for sound, starting from the crystal as relaxed in AM05", "program": "VASP 6.6.1", "run_in": "AM05", "by_quantity": ["Debye temperature, longitudinal speed of sound, transverse speed of sound: AM05, from the elastic constants"], "in_general": "The elastic constants, from strained cells in the ground state's own method, give the speeds and the Debye temperature. Cahill's model gives the conductivity of a glass, and Slack's formula a rough one for the crystal, with no scattering calculated and the anharmonicity guessed from Poisson's ratio. In our test on 51 measured crystals, with r²SCAN's elastic constants, Slack's was typically off by a factor of 2.6, either way. The ground state's own program gives the stresses. Our own scripts fit the elastic constants to them, and apply the published formulas."}, "structure": {"origin_choice": 2, "cell": {"a": 14.622}, "sites": [["La", "8a", 0.125, 0.125, 0.125], ["Ti", "16d", 0.5, 0.5, 0.5], ["Al", "16c", 0, 0, 0], ["Al", "48f", 0.487, 0.125, 0.125], ["Al", "96g", 0.0589, 0.0589, 0.3256]], "relaxed_in": "AM05", "starting_structure": "a measured one from the Crystallography Open Database"}, "values": {"longitudinal_sound_speed_of_a_polycrystal_in_km/s": 7.43, "shear_sound_speed_of_a_polycrystal_in_km/s": 4.52, "Debye_mean_of_the_sound_speeds_in_km/s": 4.98, "highest_sound_speed_in_any_direction_in_km/s": 7.62, "lowest_sound_speed_in_any_direction_in_km/s": 4.2, "acoustic_impedance_of_a_polycrystal_in_MRayl": 24.4, "Debye_temperature_from_the_elastic_constants_in_K": 577, "least_lattice_thermal_conductivity_at_300_K_by_Cahill's_model_in_W/(m_K)": 1.13, "lattice_thermal_conductivity_at_300_K_by_Slack's_formula_in_W/(m_K)": null}, "notes_on_the_results": {"notes": ["Sound, from the elastic constants by VASP's AM05: in a polycrystal 7.43 km/s lengthwise and 4.52 in shear, from a bulk modulus of 92.2 GPa, a shear modulus of 67.1 GPa and a density of 3.29 g/cm³. Its acoustic impedance is 24.4 MRayl.", "The three waves' speeds in km/s are 7.18, 4.74 and 4.74 along a. Over all directions they range from 4.20 to 7.62.", "Debye temperature: 577 K, from a mean speed of 4.98 km/s, which is over the single crystal's directions and weights the slowest waves most.", "Cahill's model gives 1.13 W/(m K) at 300 K for the conductivity that its lattice would have as a glass, which is roughly the least that it could have.", "In AM05 it is a metal, whose electrons carry and scatter heat, so Slack's estimate is left out."]}, "run_times": {"this_calculation": ["The learned potential PET-OMat, finite-difference Hessian to precondition DFT's relaxation, 2 runs (46 atoms): 10 to 11 s each on 4 vCPUs (Intel Xeon).", "VASP, AM05 relaxation in a fixed cell for the elastic constants, 2 runs (46 atoms, 6×6×6 k-mesh, 3 steps): 26 to 30 min each on 32 vCPUs.", "Together these used 30 vCPU-hours."]}}